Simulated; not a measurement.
{"conductor": "Al3Ti (D022)", "space_group": "I4/mmm (139)", "shape": "a free-standing (112) film", "atoms_in_the_bare_cut's_repeat": "Al18Ti6", "nominal_thickness_nm_at_r²SCAN's_lattice": 1.37, "series": ["The (112) films of Al3Ti (D022)"], "about": "The ballistic conductance counts the channels that are open along the current, with the atoms at rest. It's the most that this perfect periodic structure could pass, with ideal contacts, and isn't a resistivity: a real line conducts far less once it's longer than a mean free path, and roughness can scatter its surface's states most.", "method": "Plane-wave PAW DFT in VASP, in r²SCAN, PBEsol and RPBE, at 450 eV, with the datasets Al and Ti_pv, about 15 Å of vacuum and no dipole correction. The structure is r²SCAN's, and in PBEsol and RPBE it's scaled evenly to that method's own bulk volume, without being relaxed again. The self-consistent run, which gives the work function, has a Gaussian smearing of 0.06 eV, and k-points that span 60 Å or more. In its fixed potential we took the bands and their slopes at 81 k-points in r²SCAN. Our own script then continued each level linearly across its cell of that mesh, found the chemical potential at 300 K, and averaged the number of open channels over the electrons' energies. The bulk's values are calculated likewise, along the same direction. The nominal thickness is that of a layer that holds the conductor's atoms at the bulk's mean volume for an atom. The excess energy is at 0 K, over as much of the bulk crystal as its atoms make. 1 fΩ m² is 10⁻¹⁵ Ω m², and one quantum is 77.5 µS.", "structure_found_by": "It's a flat cut through the crystal. It keeps r²SCAN's bulk lattice along its plane, in the shortest repeat. PBEsol relaxed all its atoms, both as cut and from a shaken start with no symmetry. The shaken one ended no lower, to within 8 meV, so r²SCAN then relaxed the other. Longer repeats and other packings weren't searched, so it needn't be the lowest form, and a real film might reconstruct or break up. r²SCAN's relaxation has 0.1 eV of smearing, and k-points that span 40 Å or more. With those it also tried a start with parallel moments and one with mixed signs. The cell is 0.019 eV lower with moments, so it was relaxed again with them, and the other methods start from those. Each method's final run also started from larger moments, whose state is taken, with no further relaxation, if it's over 3 meV lower. Another magnetic order may be lower still.", "tests": "Our sums gave free electrons' exact conductance within 1% in one, two and three dimensions, but they can miscount at a node or a small gap, usually upwards, unless the mesh there is very fine. Several metals' bulk conductances are within about 1% of those that a second code, our DFT code, gave by another method, and CoSi's and CuAl2's within 3%. A finer mesh moved most tested bulks' by at most about 1%. In seven films, of Cu, Ru, Mo, NiAl, MoP, CoSi and NbAs, a cutoff of 600 eV, 5 Å more vacuum, denser k-points or a finer mesh for the bands moved r²SCAN's conductance by at most 1.1%, its excess energy by 0.4% and its work function by 0.03 eV (0.7%). ", "lab_check": "The conductance hasn't been checked against measurements. The work functions missed our check, on 24 clean faces of ten elements, in films of 1.5 nm or more, against Derry, Kern and Worth's recommended values (as arXiv:1902.07811 quotes them). On average r²SCAN's were 0.28 eV (5.9%) off, PBEsol's 0.20 eV (4.2%) and RPBE's 0.41 eV (8.7%), mostly too low, where our mark was 5%. Their changes between faces were 38 to 43% off, against a mark of 35%, though about 89% had the right sign.", "doubts": ["Some of these results are doubtful; see the notes after them."], "results": {"r²SCAN": {"ballistic_conductance_along": {"[11-1]": {"in_quanta_of_2e2_over_h_per_nm_of_width": 5.59, "per_area_of_the_cross_section_per_fOhm_m2": 0.316, "the_bulk's_per_fOhm_m2": 0.516, "over_the_bulk's": 0.612, "quanta_with_the_chemical_potential_shifted_by_eV": {"-0.2": 7.19, "-0.1": 6.6, "+0.1": 5.21, "+0.2": 5.52}, "percent_in_the_up_spin": 49, "conductivity_over_the_bulk's_if_all_states_had_one_lifetime": 0.359}, "[1-10]": {"in_quanta_of_2e2_over_h_per_nm_of_width": 5.07, "per_area_of_the_cross_section_per_fOhm_m2": 0.286, "the_bulk's_per_fOhm_m2": 0.494, "over_the_bulk's": 0.58, "quanta_with_the_chemical_potential_shifted_by_eV": {"-0.2": 6.47, "-0.1": 5.89, "+0.1": 4.9, "+0.2": 5.13}, "percent_in_the_up_spin": 43, "conductivity_over_the_bulk's_if_all_states_had_one_lifetime": 0.273}}, "density_of_states_at_the_chemical_potential_per_eV_and_atom_of_the_conductor": 0.441, "the_bulk's_density_of_states": 0.395, "work_function_eV": 4.16, "excess_energy_eV_per_atom": 0.231, "excess_energy_per_nominal_surface_J_m2": 1.62, "moments_in_the_atoms'_spheres_muB": {"least": -0.03, "most": 0.73, "sum": 1.52}}, "PBEsol": {"lengths_scaled_by": 0.999, "ballistic_conductance_along": {"[11-1]": {"in_quanta_of_2e2_over_h_per_nm_of_width": 6.96, "per_area_of_the_cross_section_per_fOhm_m2": 0.394, "the_bulk's_per_fOhm_m2": 0.514, "over_the_bulk's": 0.766, "quanta_with_the_chemical_potential_shifted_by_eV": {"-0.2": 8.33, "-0.1": 7.22, "+0.1": 7.24, "+0.2": 5.87}, "conductivity_over_the_bulk's_if_all_states_had_one_lifetime": 0.465}, "[1-10]": {"in_quanta_of_2e2_over_h_per_nm_of_width": 6.53, "per_area_of_the_cross_section_per_fOhm_m2": 0.369, "the_bulk's_per_fOhm_m2": 0.49, "over_the_bulk's": 0.754, "quanta_with_the_chemical_potential_shifted_by_eV": {"-0.2": 6.98, "-0.1": 6.37, "+0.1": 6.27, "+0.2": 5.14}, "conductivity_over_the_bulk's_if_all_states_had_one_lifetime": 0.355}}, "density_of_states_at_the_chemical_potential_per_eV_and_atom_of_the_conductor": 0.587, "the_bulk's_density_of_states": 0.424, "work_function_eV": 4.15, "excess_energy_eV_per_atom": 0.24, "excess_energy_per_nominal_surface_J_m2": 1.69, "moments_in_the_atoms'_spheres_muB": "none"}, "RPBE": {"lengths_scaled_by": 1.0133, "ballistic_conductance_along": {"[11-1]": {"in_quanta_of_2e2_over_h_per_nm_of_width": 6.74, "per_area_of_the_cross_section_per_fOhm_m2": 0.376, "the_bulk's_per_fOhm_m2": 0.503, "over_the_bulk's": 0.747, "quanta_with_the_chemical_potential_shifted_by_eV": {"-0.2": 8.4, "-0.1": 7.02, "+0.1": 7.13, "+0.2": 5.83}, "conductivity_over_the_bulk's_if_all_states_had_one_lifetime": 0.459}, "[1-10]": {"in_quanta_of_2e2_over_h_per_nm_of_width": 6.46, "per_area_of_the_cross_section_per_fOhm_m2": 0.36, "the_bulk's_per_fOhm_m2": 0.479, "over_the_bulk's": 0.753, "quanta_with_the_chemical_potential_shifted_by_eV": {"-0.2": 7.07, "-0.1": 6.29, "+0.1": 6.14, "+0.2": 4.98}, "conductivity_over_the_bulk's_if_all_states_had_one_lifetime": 0.362}}, "density_of_states_at_the_chemical_potential_per_eV_and_atom_of_the_conductor": 0.596, "the_bulk's_density_of_states": 0.438, "work_function_eV": 3.98, "excess_energy_eV_per_atom": 0.203, "excess_energy_per_nominal_surface_J_m2": 1.39, "moments_in_the_atoms'_spheres_muB": "none"}}, "agreement_on_the_conductance_per_area": {"[11-1]": {"range_across_methods_as_percent_of_their_mean": 22, "it_is": "below the bulk's in every method"}, "[1-10]": {"range_across_methods_as_percent_of_their_mean": 25, "it_is": "below the bulk's in every method"}}, "inside_the_film": {"about": "In r²SCAN. The shares of the conductance along [11-1] weigh each state by its projections on the atoms' spheres, which favour d orbitals.", "layers": 6, "spacings_of_the_top_layers_in_the_bulk_and_here_A": [[2.285, 2.275], [2.285, 2.291], [2.285, 2.281]], "percent_of_the_conductance_by_layer_from_the_top": [["Al3Ti", 20.6], ["Al3Ti", 15.9], ["Al3Ti", 13.7], ["Al3Ti", 13.6], ["Al3Ti", 15.7], ["Al3Ti", 20.6]]}, "structure_in_r²SCAN": {"repeat_A": [[5.0601, 0.0, 0.0], [0.0, 5.4056, 0.0]], "currents'_directions": {"[11-1]": [1.0, 0.0, 0.0], "[1-10]": [0.0, 1.0, 0.0]}, "atoms_A": [["Al", 0.343, 4.01, 7.497], ["Al", 0.343, 1.395, 7.497], ["Al", 2.721, 0.0, 7.416], ["Ti", 2.916, 2.703, 7.564], ["Al", 1.814, 1.359, 9.771], ["Al", 1.814, 4.046, 9.771], ["Al", 4.365, 2.703, 9.816], ["Ti", 4.328, 0.0, 9.716], ["Al", 3.259, 4.053, 12.056], ["Al", 3.259, 1.353, 12.056], ["Al", 0.721, 0.0, 12.037], ["Ti", 0.734, 2.703, 12.091], ["Al", 4.704, 1.35, 14.345], ["Al", 4.704, 4.055, 14.345], ["Al", 2.181, 2.703, 14.363], ["Ti", 2.168, 0.0, 14.309], ["Al", 1.088, 4.062, 16.629], ["Al", 1.088, 1.343, 16.629], ["Al", 3.597, 0.0, 16.584], ["Ti", 3.634, 2.703, 16.684], ["Al", 2.559, 1.307, 18.903], ["Al", 2.559, 4.098, 18.903], ["Al", 0.182, 2.703, 18.984], ["Ti", -0.014, 0.0, 18.836]], "their_moments_muB": [0.0, 0.0, 0.01, 0.71, 0.0, 0.0, 0.0, 0.04, 0.0, 0.0, 0.0, -0.04, 0.0, 0.0, 0.0, -0.04, 0.0, 0.0, 0.0, 0.04, 0.0, 0.0, 0.01, 0.71]}, "notes_on_the_results": {"doubts": ["It has moments in r²SCAN, unlike the bulk in these runs. r²SCAN tends to overestimate a metal's moments, so they may be too large or spurious.", "The methods differ by over half on the largest moment, which is part of their spread."]}, "run_times": ["r²SCAN relaxation of a bulk crystal, in VASP, 2 runs (4 atoms): 65 to 144 s each on 16 vCPUs (AMD EPYC).", "r²SCAN bands of a bulk crystal, in VASP (4 atoms): 1,360 s on 32 vCPUs (Intel Xeon).", "PBEsol relaxation of a bulk crystal, in VASP, 2 runs (4 atoms): 24 to 29 s each on 16 vCPUs (AMD EPYC, Intel Xeon).", "PBEsol bands of a bulk crystal, in VASP (4 atoms): 480 s on 32 vCPUs (AMD EPYC).", "RPBE relaxation of a bulk crystal, in VASP, 2 runs (4 atoms): 26 to 50 s each on 16 vCPUs (AMD EPYC).", "RPBE bands of a bulk crystal, in VASP (4 atoms): 1,020 s on 32 vCPUs (AMD EPYC).", "PBEsol relaxation of a film, in VASP, 2 runs (24 atoms): 184 to 359 s each on 32 vCPUs (AMD EPYC, Intel Xeon).", "r²SCAN relaxation of a film, in VASP, 2 runs (24 atoms): 352 to 693 s each on 32 vCPUs (AMD EPYC, Intel Xeon).", "r²SCAN single point of a film, in VASP, 3 runs (24 atoms): 724 to 936 s each on 32 vCPUs (AMD EPYC, Intel Xeon).", "r²SCAN relaxation of a film, in VASP, which ended unfinished (24 atoms): 1,611 s on 32 vCPUs (AMD EPYC).", "r²SCAN bands of a film, in VASP (24 atoms): 3,106 s on 32 vCPUs (AMD EPYC).", "r²SCAN single point of a bulk crystal, in VASP (4 atoms): 827 s on 16 vCPUs (AMD EPYC).", "PBEsol bands of a film, in VASP (24 atoms): 2,431 s on 32 vCPUs (AMD EPYC).", "PBEsol single point of a film, in VASP (24 atoms): 532 s on 32 vCPUs (AMD EPYC).", "PBEsol single point of a bulk crystal, in VASP (4 atoms): 248 s on 16 vCPUs (AMD EPYC).", "RPBE bands of a film, in VASP (24 atoms): 1,433 s on 32 vCPUs (AMD EPYC).", "RPBE single point of a film, in VASP (24 atoms): 707 s on 32 vCPUs (Intel Xeon).", "RPBE single point of a bulk crystal, in VASP (4 atoms): 174 s on 16 vCPUs (AMD EPYC)."]}